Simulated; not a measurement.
{"formula": "Pb3Y2Sn3S12", "space_group": "Pmc2_1", "property": "band gap", "method": {"name": "HSE06, without phonons or spin–orbit coupling, but for the values that name the coupling", "program": "dft", "known_error": "In our tests on 150 semiconductors to which it gave 1 to 4 eV, HSE06 missed the measured gap by 0.3 eV on average, and was up to about 1 eV too narrow in ionic ones."}, "notes": ["The change that spin–orbit coupling makes to the gap is from HSE06 made self-consistent with it.", "Coordinates of k are in the reciprocal axes of the conventional cell."], "structure": {"cell": {"a": 3.919, "b": 20.379, "c": 11.619}, "sites": [["Pb", "2a", 0, 0.0845, 0], ["Pb", "2a", 0, 0.2619, 0.193], ["Pb", "2a", 0, 0.3774, 0.5597], ["Y", "2a", 0, 0.1066, 0.6182], ["Y", "2a", 0, 0.4119, 0.934], ["Sn", "2b", 0.5, 0.0901, 0.3113], ["Sn", "2b", 0.5, 0.2496, 0.7924], ["Sn", "2b", 0.5, 0.429, 0.2821], ["S", "2a", 0, 0.0191, 0.2279], ["S", "2a", 0, 0.1598, 0.3923], ["S", "2a", 0, 0.2436, 0.6412], ["S", "2a", 0, 0.2607, 0.9361], ["S", "2a", 0, 0.495, 0.2269], ["S", "2b", 0.5, 0.0324, 0.5041], ["S", "2b", 0.5, 0.1254, 0.7841], ["S", "2b", 0.5, 0.1586, 0.1303], ["S", "2b", 0.5, 0.3254, 0.3875], ["S", "2b", 0.5, 0.3628, 0.0951], ["S", "2b", 0.5, 0.3724, 0.771], ["S", "2b", 0.5, 0.4907, 0.4713]], "relaxed_in": "r²SCAN", "starting_structure": "a calculated one from the Materials Project"}, "values": {"band_gap_eV": 1.39, "gap_type": "indirect, but nearly direct", "valence_top_at": "zone-boundary point k = (0, 0.5, 0)", "conduction_bottom_at": "Γ", "least_direct_gap_eV": 1.42, "least_direct_gap_at": "Γ", "band_gap_with_spin_orbit_eV": 1.35, "least_direct_gap_with_spin_orbit_eV": 1.38}, "ground_state": {"method": "r²SCAN", "program": "dft", "energy_above_hull_meV_per_atom": 7, "band_gap_eV": 0.99, "band_gap_with_spin_orbit_eV": 0.97, "magnetic_order": "none"}, "notes_on_the_results": {"notes": ["At their nearest, the two edges' k-points lie 0.15 Å⁻¹ apart."]}, "run_times": {"this_property": ["HSE06 single point with band energies, 2 runs (40 atoms, 6 k-points): 32 s (bands at 1 k-point) and 41 s (bands at 6 k-points) on 32 vCPUs (AMD EPYC).", "HSE06+SOC single point with band energies (40 atoms, 6 k-points, bands at 1 k-point): 3.0 min on 32 vCPUs (AMD EPYC).", "Together these used 2.3 vCPU-hours."]}}